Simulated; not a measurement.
{"formula": "RhIrIn4", "space_group": "P4/mmm", "property": "optical response and colour of a metal", "method": {"name": "r²SCAN", "program": "dft", "known_error": "In our tests on 21 metals, its reflectance near 633 nm missed the measured one by 4 percentage points in the median, but by 19 to 28 in copper, TiN and AuAl₂, and in an earlier test by 38 in VN."}, "notes": ["The spectrum is that of independent particles, without local fields or spin–orbit coupling. The free electrons' damping isn't calculated, but taken as 0.1 eV. The transitions between bands are smeared by 0.1 eV, and their lifetimes, which would smooth peaks and dips, are left out.", "A reflectance is a flat surface's at normal incidence, and the colour is that of its mirror reflection in daylight. They and ε are means over polarisations. The film is free-standing and has that mean ε, and the sunlight is AM1.5G. The sphere is far smaller than the wavelength, and a value for a range is a mean over photon energy.", "The lowest plasmon is taken as the first energy at which ε₁ rises through zero with an ε₂ under 2, or under 5 if that zero is sharp. The strongest peak of energy loss can lie far higher. Over 8 eV ε₁ often grazes zero, so the plasmon can be many eV wide, and another zero could have counted. Its energy hasn't been tested against measurement."], "structure": {"cell": {"a": 4.612, "c": 6.001}, "sites": [["Rh", "1a", 0, 0, 0], ["Ir", "1b", 0, 0, 0.5], ["In", "4i", 0, 0.5, 0.2492]], "relaxed_in": "r²SCAN", "starting_structure": "a calculated one from the Alexandria database"}, "values": {"unscreened_plasma_energy_of_free_electrons_eV": 6.07, "least_unscreened_plasma_energy_over_polarisations_eV": 4.57, "polarisation_of_plasmon_and_onset": "across c", "lowest_plasmon_eV": 12.24, "interband_onset_eV": null, "reflectance_percent": {"450 nm": 32, "550 nm": 35, "633 nm": 41, "650 nm": 43}, "permittivity_at_633_nm": {"ε1": -1.0, "ε2": 6.1}, "interband_ε2": {"0.5 eV": 9.6, "0.75 eV": 7.3, "1 eV": 8.0, "1.25 eV": 6.4, "1.5 eV": 5.7, "2 eV": 5.5, "3 eV": 7.0, "5 eV": 11}, "plasmonic_quality_−ε1/ε2_at_633_nm": 0.17, "colour_CIELAB": {"L*": 66, "a*": 4, "b*": 5, "C*": 7}, "sunlight_absorbed_by_an_opaque_piece_percent": 44, "daylight_through_a_10_nm_film_percent": 56, "width_of_hyperbolic_range_eV": 0.0, "absorption_of_a_small_sphere_in_water_um2_per_um3": {"400 to 700 nm": 24, "700 to 1350 nm": 10}, "mean_interband_ε2_from_800_to_2500_nm": 7.1}, "ground_state": {"method": "r²SCAN", "program": "dft", "energy_above_hull_meV_per_atom": 33, "magnetic_order": "none"}, "notes_on_the_results": {"notes": ["The free electrons' plasma energy is 6.07 eV (6.7 across c and 4.6 along c). The plasmon is given for light polarised across c, where the crystal conducts best. That polarisation's ε₁ first rises through zero at 2.43 eV, but with an ε₂ of 6.5 that is too damped to count as a plasmon. The lowest zero that is sharp, or has little loss, is the plasmon at 12.24 eV.", "Up to 8 eV, the mean ε₂ of the transitions between bands has a local peak of 14 at 4.0 eV. For light polarised across c, the ε₂ of the transitions between bands is already over 1 at 0.3 eV, the lowest energy that is looked at, so no onset is given. A clear window, in which it stays under 1 just above the plasmon, is looked for only where the plasmon lies under 5 eV.", "At 633 nm, by axis, ε is −3.6 + 6.8i across c and 4.2 + 4.6i along c. Depending on the polarisation, it reflects 51% across c and 23% along c, a contrast of 28 points.", "Between 0.5 and 5 eV, a small sphere of it in water absorbs with its most prominent peak at 2.12 eV, where its cross-section for each volume is 25 μm² per μm³ and ε is −2.2 + 6.5i for the polarisation that absorbs most. By 5 eV that cross-section has risen further, to 44. The sphere's plasmon needs ε₁ near −3.5 and a small ε₂.", "From 1.59 eV to 2.42 eV, ε₁ is negative for one polarisation and positive for another, and that is the widest of several such stretches. But to count as hyperbolic it has to be larger in size than ε₂ in both, and no such range is 0.05 eV wide. Within that stretch it comes nearest at 1.86 eV, where ε is −4.6 + 6.8i across c and 3.3 + 4.9i along c."]}, "run_times": {"this_property": ["r²SCAN single point with independent-particle optics (6 atoms, 490 k-points, 245-point k-mesh for the optics, 93 bands, k·p interpolation between the k-points): 40 s on 4 vCPUs (AMD EPYC)."]}}